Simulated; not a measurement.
{"formula": "ZnCr2O4", "space_group": "Fd-3m", "property": "the elastic constants, and the bulk, shear and Young's moduli", "method": {"name": "small strains, starting from the crystal as relaxed in revPBE+D3", "program": "our DFT code", "run_in": "revPBE+D3", "as_run": ["Our DFT code strained the relaxed crystal, in revPBE+D3."], "in_general": "The cell is strained slightly along each independent direction, its atoms are relaxed, and the elastic constants are read from the stresses, in the ground state's own method and magnetic order. The moduli are Hill's means for a dense polycrystal at 0 K. They say how a perfect crystal gives at first, and nothing of when it yields or breaks. Our DFT code, VASP or ABINIT gives the forces and stresses, and our own scripts fit the constants to them. Outside our DFT code they also relax the atoms, and they correct VASP's stress for its cutoff."}, "notes": ["Our DFT code strained the relaxed crystal, in revPBE+D3."], "structure": {"origin_choice": 2, "cell": {"a": 8.34}, "sites": [["Zn", "8a", 0.125, 0.125, 0.125], ["Cr", "16d", 0.5, 0.5, 0.5], ["O", "32e", 0.2611, 0.2611, 0.2611]], "relaxed_in": "revPBE+D3", "starting_structure": "a measured one from the Crystallography Open Database"}, "values": {"bulk_modulus_in_GPa": 181, "shear_modulus_in_GPa": 62, "Young's_modulus_in_GPa": 166}, "notes_on_the_results": {"notes": ["Elastic constants in GPa (atoms relaxed under strains of about 1%, averaged over magnetic domains): C₁₁ = 247, C₁₂ = 149, C₄₄ = 72.0.", "A polycrystal, by Hill's mean: bulk modulus 181 GPa, shear modulus 61.7 GPa, Young's modulus 166 GPa, Poisson's ratio 0.35."]}, "run_times": {"this_calculation": ["Our DFT code, revPBE+D3 relaxation in a fixed cell for the elastic constants, 5 runs (28 atoms, 64 k-points, spin-polarised): from 39 s (1 step) to 2.8 min (5 steps) on 16 vCPUs (Intel Xeon), summing to 10 min."]}}